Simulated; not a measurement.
{"formula": "Cr2VO5", "space_group": "I4_1/amd", "property": "phonon spectrum", "method": {"name": "harmonic phonons by finite displacements in r²SCAN+U", "program": "The DFT code for the forces and phonopy 4.13 for the interpolation, with our own scripts for the force constants and sums", "known_error": "In our tests of r²SCAN on magnetic insulators, mostly with a U, the highest optical frequency at Γ, without any longitudinal shift, was typically 1% from the measured one and at worst 35% (17 crystals), and the entropy, which lacks the spins' part, up to 22% too low (4)."}, "notes": ["The force constants are from frozen waves at 4 distinct wavevectors, on a superlattice that is at least 11 Å across.", "The LO–TO splitting is from Born charges and ε∞ found by perturbation theory with PBEsol+U, on the crystal as relaxed in PBEsol+U, with a U of 2.8 eV on Cr and 2.4 eV on V, so the longitudinal modes and the highest frequency are less sure than the rest.", "The sums over the modes are given whether or not the crystal survives to each temperature, and leave out anharmonicity, thermal expansion and the spins' part.", "An instability between the calculated wavevectors could be missed, as could a weak one to a uniform strain.", "The Debye temperature is that of a Debye spectrum with the same mean frequency, and can lie far from the usual one, which rests on the sound waves.", "The dispersion's lines are in the reciprocal axes of the conventional cell, and run from Γ up to the wave that doubles the primitive cell. A point with * is interpolated, which is least sure for the lowest branches, and can make a real mode imaginary. At ζ = 0 the longitudinal modes have their shift for that direction.", "Wavevectors q are in the reciprocal axes of the conventional cell.", "The remaining notes are on the crystal's structure and ground state.", "In our tests on oxides, the gap in r²SCAN with a U missed measured ones by 0.5 eV on average, and was about as often too wide as too narrow.", "r²SCAN+U can choose the wrong magnetic order, or give one to a crystal that really has none."], "caution": "The crystal's structure or ground state is in some doubt; see the notes after the results.", "values": {"has_imaginary_modes": false, "highest_frequency_cm-1": 885, "optical_frequencies_at_gamma_cm-1": [110, 110, 126, 126, 207, 208, 208, 229, 237, 237, 260, 269, 278, 278, 280, 311, 346, 364, 364, 387, 387, 389, 393, 403, 423, 448, 451, 453, 453, 475, 475, 484, 484, 488, 488, 518, 555, 715, 715, 760, 760, 825, 829, 832, 874], "frequencies_at_zone_boundary_cm-1": {"q = (0, 0, 1)": [83, 83, 96, 96, 119, 119, 170, 170, 209, 209, 223, 223, 248, 248, 265, 265, 276, 276, 360, 360, 380, 380, 386, 386, 388, 388, 403, 403, 427, 427, 466, 466, 468, 468, 470, 470, 504, 504, 570, 570, 715, 715, 760, 760, 835, 835, 872, 872], "q = (1/2, 0, 1/2)": [95, 104, 109, 112, 152, 156, 189, 200, 201, 202, 237, 246, 248, 250, 273, 284, 289, 299, 321, 339, 350, 350, 355, 371, 379, 396, 404, 408, 416, 428, 439, 453, 459, 484, 495, 495, 502, 520, 556, 564, 738, 738, 765, 806, 808, 836, 837, 885], "q = (1/2, 1/2, 0)": [124, 124, 154, 154, 189, 189, 205, 205, 228, 228, 243, 243, 251, 251, 286, 286, 288, 288, 324, 324, 331, 331, 348, 348, 363, 363, 420, 420, 433, 433, 435, 435, 441, 441, 496, 496, 526, 526, 539, 539, 793, 793, 806, 806, 820, 820, 820, 820]}, "dispersion_cm-1": {"(ζ, 0, 0)": {"ζ = 0": [0, 0, 0, 110, 110, 126, 126, 207, 208, 208, 229, 237, 244, 260, 269, 278, 278, 280, 311, 346, 364, 364, 387, 387, 389, 393, 403, 423, 448, 451, 453, 471, 475, 484, 484, 488, 488, 518, 523, 555, 715, 760, 760, 825, 826, 829, 832, 874], "ζ = 1/2*": [97, 109, 109, 118, 131, 160, 194, 195, 202, 207, 237, 247, 249, 256, 273, 275, 286, 308, 312, 345, 346, 348, 361, 374, 378, 393, 404, 404, 424, 425, 435, 454, 467, 478, 494, 496, 502, 521, 553, 566, 736, 739, 765, 805, 808, 837, 838, 885], "ζ = 1": [83, 83, 96, 96, 119, 119, 170, 170, 209, 209, 223, 223, 248, 248, 265, 265, 276, 276, 360, 360, 380, 380, 386, 386, 388, 388, 403, 403, 427, 427, 466, 466, 468, 468, 470, 470, 504, 504, 570, 570, 715, 715, 760, 760, 835, 835, 872, 872]}, "(ζ, ζ, 0)": {"ζ = 0": [0, 0, 0, 110, 110, 126, 126, 207, 208, 208, 229, 237, 244, 260, 269, 278, 278, 280, 311, 346, 364, 364, 387, 387, 389, 393, 403, 423, 448, 451, 453, 471, 475, 484, 484, 488, 488, 518, 523, 555, 715, 760, 760, 825, 826, 829, 832, 874], "ζ = 1/4*": [73, 104, 130, 151, 168, 173, 174, 178, 187, 203, 209, 223, 249, 252, 275, 286, 292, 306, 320, 337, 340, 344, 376, 377, 389, 400, 402, 406, 429, 429, 450, 452, 456, 460, 474, 498, 524, 532, 537, 543, 753, 762, 767, 812, 816, 821, 849, 859], "ζ = 1/2": [124, 124, 154, 154, 189, 189, 205, 205, 228, 228, 243, 243, 251, 251, 286, 286, 288, 288, 324, 324, 331, 331, 348, 348, 363, 363, 420, 420, 433, 433, 435, 435, 441, 441, 496, 496, 526, 526, 539, 539, 793, 793, 806, 806, 820, 820, 820, 820]}, "(0, 0, ζ)": {"ζ = 0": [0, 0, 0, 110, 110, 126, 126, 207, 208, 208, 229, 237, 237, 260, 269, 278, 278, 298, 311, 356, 364, 364, 387, 387, 389, 393, 403, 423, 448, 453, 453, 454, 475, 475, 484, 484, 488, 488, 555, 579, 715, 715, 760, 760, 829, 832, 864, 874], "ζ = 1/2*": [55, 55, 94, 105, 105, 123, 123, 206, 208, 208, 229, 229, 234, 253, 262, 278, 278, 286, 329, 363, 371, 371, 384, 390, 390, 393, 396, 416, 442, 442, 456, 457, 468, 468, 478, 481, 499, 499, 560, 577, 715, 715, 760, 760, 832, 833, 867, 874], "ζ = 1": [83, 83, 96, 96, 119, 119, 170, 170, 209, 209, 223, 223, 248, 248, 265, 265, 276, 276, 360, 360, 380, 380, 386, 386, 388, 388, 403, 403, 427, 427, 466, 466, 468, 468, 470, 470, 504, 504, 570, 570, 715, 715, 760, 760, 835, 835, 872, 872]}}, "density_of_states": {"bin_width_cm-1": 50, "percent_of_modes": [0, 2, 7, 8, 10, 8, 8, 11, 11, 9, 6, 2, 0, 0, 2, 5, 7, 2]}, "mean_frequency_cm-1": 407, "mean_frequency_by_element_cm-1": {"Cr": 300, "V": 377, "O": 456}, "debye_temperature_of_the_mean_frequency_K": 782, "widest_gap_cm-1": 136, "branch_groups": [{"branches": 40, "range_cm-1": [0, 579], "kinetic_energy_percent": {"O": 58, "Cr": 30, "V": 12}}, {"branches": 8, "range_cm-1": [715, 885], "kinetic_energy_percent": {"O": 86, "V": 14}}], "zero_point_energy_meV_per_atom": 75.8, "vibrational_free_energy_meV_per_atom": {"50 K": 76, "100 K": 75, "200 K": 68, "298 K": 55, "600 K": -19, "1000 K": -173}, "vibrational_entropy_J_per_K_mol_atoms": {"50 K": 0.6, "100 K": 3.0, "200 K": 9.7, "298 K": 16.0, "600 K": 30.5, "1000 K": 42.5}, "isochoric_heat_capacity_J_per_K_mol_atoms": {"50 K": 1.6, "100 K": 6.0, "200 K": 13.7, "298 K": 18.0, "600 K": 22.7, "1000 K": 24.1}, "isochoric_specific_heat_at_298_K_J_per_g_K": 0.613, "mean_on_site_force_constant_N_per_m": {"Cr": 333, "V": 572, "O": 243}, "rms_displacement_along_one_axis_at_298_K_Å": {"Cr": 0.062, "V": 0.058, "O": 0.082}, "rms_displacement_along_one_axis_at_0_K_Å": {"Cr": 0.038, "V": 0.035, "O": 0.056}, "rms_displacement_by_axis_at_298_K_Å": {"Cr": {"c": 0.069, "perpendicular to c": 0.059}, "V": {"c": 0.06, "perpendicular to c": 0.057}, "O": {"c": 0.094, "perpendicular to c": 0.076}}}, "structure": {"origin_choice": 2, "cell": {"a": 5.506, "c": 12.516}, "sites": [["Cr", "8c", 0, 0, 1], ["V", "4b", 0, 0.25, 0.375], ["O", "4a", 0, 0.75, 0.125], ["O", "16h", 0, 0.0191, 0.7013]], "relaxed_in": "r²SCAN+U (U = 1 eV on Cr and 1 eV on V)", "starting_structure": "a calculated one from the Alexandria database"}, "ground_state": {"method": "r²SCAN+U", "program": "dft", "energy_above_hull_meV_per_atom": 84, "magnetic_order": "ferromagnetic"}, "notes_on_the_results": {"notes": ["The optical frequencies at Γ are without the shift of the longitudinal modes, which takes none above the highest.", "The zone's boundary is listed only where a wave doubles the cell. The softest mode there has 37% of its kinetic energy on Cr, 35% on O and 29% on V, and moves the atoms mostly perpendicular to c.", "The forces are those of its calculated ferromagnetic order at 0 K.", "The remaining notes are on the crystal's structure and ground state.", "The gap depends on the magnetic order: on the k-points of the final runs in r²SCAN+U, an order with opposed spins at +12.9 meV per Cr or V atom has a gap about 0.4 eV wider than the given order's."]}, "run_times": {"this_property": ["r²SCAN+U single point, 40 runs (spin-polarised): from 12 s (16 atoms, 288 k-points) to 4.6 min (32 atoms, 144 k-points) on 16 vCPUs, summing to 66 min.", "PBEsol+U single point, 6 runs (16 atoms, spin-polarised): from 5 s (32 k-points, light settings) to 29 s (200 k-points) on 4 vCPUs (Intel Xeon), summing to 95 s.", "PBEsol+U search for the lowest filling of the orbitals, 2 runs (16 atoms, 16 k-points, spin-polarised, light settings): 4 to 51 s each on 4 vCPUs (Intel Xeon).", "PBEsol+U relaxation (16 atoms, 147 k-points, spin-polarised, 5 steps): 6 s on 16 vCPUs (AMD EPYC).", "PBEsol+U single point with band energies (16 atoms, 200 k-points, bands at 70 k-points, spin-polarised): 11 s on 16 vCPUs (Intel Xeon).", "PBEsol+U single point with band energies (16 atoms, 200 k-points, bands at 10 k-points, spin-polarised): 19 s on 4 vCPUs (Intel Xeon).", "PBEsol+U DFPT permittivity and Born charges with their ground state (16 atoms, 200 k-points, further k-points of its own for the field's response, spin-polarised): 33 s on 16 vCPUs (AMD EPYC).", "phonopy, phonon spectrum and thermal properties from given force constants (16 atoms): 5 s on 4 vCPUs (AMD EPYC).", "phonopy, phonon density of states from given force constants (16 atoms): 6 s on 4 vCPUs (Intel Xeon).", "phonopy, phonon dispersion from given force constants (16 atoms): 2 s on 4 vCPUs (AMD EPYC).", "Together these used 18 vCPU-hours."]}}